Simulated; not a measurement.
{"formula": "Fe3Ir2", "space_group": "C2/m", "property": "band gap", "method": {"name": "HSE06, without phonons or spin–orbit coupling", "program": "dft", "known_error": "In our tests HSE06 closed several narrow gaps, of up to 0.3 eV, and an optical one of 0.75 eV. A zero can also be false where the real crystal has a lower symmetry."}, "notes": ["The remaining notes are on the crystal's structure and ground state.", "r²SCAN puts the magnetic metals Cr, Fe and Co too low in energy beside many of their compounds, so one that has been made can seem unstable, most of all where that element is among its competing phases.", "r²SCAN can give a metal moments that are too large, or that the real one lacks, and can choose the wrong order."], "structure": {"cell": {"a": 8.169, "b": 3.747, "c": 5.831, "beta": 133.19}, "sites": [["Fe", "2a", 0, 0, 0], ["Fe", "4i", 0.1964, 0, 0.599], ["Ir", "4i", 0.4088, 0, 0.205]], "relaxed_in": "r²SCAN", "starting_structure": "a calculated one from the Alexandria database"}, "values": {"band_gap_eV": 0.0}, "ground_state": {"method": "r²SCAN", "program": "dft", "energy_above_hull_meV_per_atom": 99, "band_gap_eV": 0.0, "band_gap_with_spin_orbit_eV": 0.0, "magnetic_order": "antiferromagnetic"}, "run_times": {"this_property": ["HSE06 single point with band energies (10 atoms, 144 k-points, bands at 12 k-points, spin-polarised): 10 min on 16 vCPUs (AMD EPYC).", "HSE06 single point (10 atoms, 144 k-points, spin-polarised): 5.6 min on 16 vCPUs (AMD EPYC).", "Together these used 4.3 vCPU-hours."]}}